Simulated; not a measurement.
{"formula": "SrAg2Zn3", "space_group": "P6/mmm", "property": "Bader charges", "method": {"name": "r²SCAN, with Bader's analysis of the density", "program": "our DFT code", "known_error": "In our tests on over 100 crystals, our DFT code's and VASP's mean charges of an element differed by 0.01 e in the median, and by about 0.3 e at most, in perchlorates, where our DFT code's match a calculation with all the electrons."}, "notes": ["A Bader charge is not an oxidation state: in a salt it's usually smaller, and in an alloy it also counts how the atoms share the space.", "Our own script averages the atoms' charges, and gives any maximum of the density on a bond between two like atoms of a non-metal or metalloid to those atoms.", "Electrons between the atoms, as in an electride, count as an atom's unless the density has a maximum there."], "values": {"mean_charges_e": {"Sr": 1.37, "Ag": -0.53, "Zn": -0.1}, "mean_basin_volumes_Å3": {"Sr": 19.1, "Ag": 21.2, "Zn": 18.6}}, "structure": {"cell": {"a": 5.524, "c": 4.443}, "sites": [["Sr", "1a", 0, 0, 0], ["Ag", "2c", "1/3", "2/3", 0], ["Zn", "3g", 0.5, 0, 0.5]], "relaxed_in": "r²SCAN", "starting_structure": "a calculated one from the Alexandria database"}, "ground_state": {"method": "r²SCAN", "program": "our DFT code", "energy_above_hull_meV_per_atom": 20, "magnetic_order": "none"}, "run_times": {"this_property": ["Our DFT code, r²SCAN single point with Bader charges (6 atoms, 891 k-points): 13 s on 4 vCPUs (AMD EPYC)."]}}